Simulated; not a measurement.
{"formula": "Hf2FePd9", "space_group": "P4/mmm", "property": "altermagnetism and spin splitting", "method": {"name": "r²SCAN", "program": "dft", "known_error": "Its classing of a given order agreed with a second analysis for all 137 antiferromagnets in our tests, so it is as sure as the calculated order and structure."}, "notes": ["In the calculated order, spins are opposed in half of the Fe–Fe pairs at 3.95 Å and in all at 5.59 Å. The real crystal's pattern can be another.", "The values leave out spin–orbit coupling.", "The remaining notes are on the crystal's structure and ground state.", "r²SCAN can give a metal moments that are too large, or that the real one lacks, and can choose the wrong order."], "structure": {"cell": {"a": 3.951, "c": 11.793}, "sites": [["Hf", "2g", 0, 0, 0.3272], ["Fe", "1a", 0, 0, 0], ["Pd", "1c", 0.5, 0.5, 0], ["Pd", "2e", 0, 0.5, 0.5], ["Pd", "2h", 0.5, 0.5, 0.3318], ["Pd", "4i", 0, 0.5, 0.1625]], "relaxed_in": "r²SCAN", "starting_structure": "a calculated one from the Alexandria database"}, "values": {"is_altermagnet": false, "largest_spin_moment_within_a_sphere_μB": 3.66}, "ground_state": {"method": "r²SCAN", "program": "dft", "energy_above_hull_meV_per_atom": 0, "magnetic_order": "antiferromagnetic"}, "notes_on_the_results": {"notes": ["It isn't an altermagnet, since a translation takes one spin's atoms to the other's, which makes the two spins' bands the same at every k-point. None of the orders that were searched is one."]}}